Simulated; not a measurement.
{"formula": "MnS2", "space_group": "P2_1/m", "property": "effective masses", "method": {"name": "r²SCAN+rVV10 without spin–orbit coupling or phonons, as the bare bands' conductivity masses, averaged over each edge's carriers at 300 K", "program": "The DFT code and BoltzTraP2 26.3.1", "known_error": "We have no test on magnets, whose masses depend strongly on the functional."}, "notes": ["The layers lie in the ab plane.", "A carrier's mass is the harmonic mean over directions.", "The distance to the next band is the least at one k-point, among the states within 0.1 eV of the edge.", "The moments are held in their order, which a real crystal may have lost at 300 K. Another order, even of nearly the same energy, can halve or double a heavy mass.", "The remaining notes are on the crystal's structure and ground state.", "A non-collinear magnetic order, of which none was calculated, may be lower.", "Without a U, the gap in r²SCAN+rVV10 of a compound with moments on an open d shell can be several times too narrow.", "r²SCAN+rVV10 can choose the wrong magnetic order, or give one to a crystal that really has none."], "caution": "Some of these results are doubtful; see the notes after them.", "structure": {"cell": {"a": 5.745, "b": 3.342, "c": 6.084, "beta": 108.36}, "sites": [["Mn", "2e", 0.2455, 0.25, 0.4991], ["S", "2e", 0.5095, 0.25, 0.2749], ["S", "2e", 0.9934, 0.25, 0.7332]], "relaxed_in": "r²SCAN+rVV10", "starting_structure": "a calculated one from the Alexandria database"}, "values": {"electron_mass_mₑ": 0.91, "electron_masses_by_direction_mₑ": {"along b": 0.62, "normal to the bc plane": 0.94, "along c": 1.6}, "electron_mass_within_layers_mₑ": 0.76, "electron_density_of_states_mass_mₑ": 1.7, "effective_density_of_conduction_states_at_300_K_per_cm3": 5.5e+19, "distance_to_the_next_conduction_band_of_its_spin_eV": 0.16, "hole_mass_mₑ": 0.59, "hole_masses_by_direction_mₑ": {"along a": 0.31, "along b": 0.59, "normal to the ab plane": 5.7}, "hole_mass_within_layers_mₑ": 0.41, "hole_density_of_states_mass_mₑ": 1.0, "effective_density_of_valence_states_at_300_K_per_cm3": 2.5e+19, "distance_to_the_next_valence_band_of_its_spin_eV": 0.02}, "ground_state": {"method": "r²SCAN+rVV10", "program": "dft", "energy_above_hull_meV_per_atom": 0, "magnetic_order": "antiferromagnetic"}, "notes_on_the_results": {"notes": ["The real crystal may be a metal, without these band edges.", "The magnetic cell is twice as large as the crystal's primitive cell. That folds the bands, so the next band can be the same one, brought from another wavevector.", "The remaining notes are on the crystal's structure and ground state.", "The crystal's structure is within 0.1 Å of space group R-3m.", "The crystal's relaxation began in space group P-1 with 12 atoms in the primitive cell, and ended within 0.03 Å of the higher symmetry of space group P2_1/m."]}, "run_times": {"this_property": ["r²SCAN+rVV10 single point with band energies, 6 runs (12 atoms, 168 k-points, spin-polarised): from 10 s (bands at 2 k-points) to 49 s (bands at 262 k-points) on 16 vCPUs (Intel Xeon), summing to 2.4 min.", "BoltzTraP2, band interpolation and Boltzmann transport (12 atoms, 14 bands, 640 irreducible k-points): 8 s on 4 vCPUs (AMD EPYC).", "Together these used 39 vCPU-minutes."]}}